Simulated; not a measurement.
{"formula": "EuF2", "space_group": "Fm-3m", "property": "the elastic constants, and the bulk, shear and Young's moduli", "method": {"name": "small strains, starting from the crystal as relaxed in PBE+D3", "program": "our DFT code", "run_in": "PBE+D3", "as_run": ["Our DFT code strained the relaxed crystal, in PBE+D3."], "in_general": "The cell is strained slightly along each independent direction, its atoms are relaxed, and the elastic constants are read from the stresses, in the ground state's own method and magnetic order. The moduli are Hill's means for a dense polycrystal at 0 K. They say how a perfect crystal gives at first, and nothing of when it yields or breaks. Our DFT code, VASP or ABINIT gives the forces and stresses, and our own scripts fit the constants to them. Outside our DFT code they also relax the atoms, and they correct VASP's stress for its cutoff.", "caveats": ["The ground state's runs didn't search the filling of the open d or f shell, so a state of lower energy, perhaps with a gap, may have been missed."]}, "notes": ["Our DFT code strained the relaxed crystal, in PBE+D3."], "values": {"bulk_modulus_in_GPa": 69, "shear_modulus_in_GPa": 30, "Young's_modulus_in_GPa": 78}, "structure": {"cell": {"a": 5.836}, "sites": [["Eu", "4a", 0, 0, 0], ["F", "8c", 0.25, 0.25, 0.25]], "relaxed_in": "PBE+D3", "starting_structure": "a measured one from the Crystallography Open Database"}, "notes_on_the_results": {"notes": ["Elastic constants in GPa (atoms relaxed under strains of about 2%): C₁₁ = 114, C₁₂ = 46.8, C₄₄ = 27.4.", "A polycrystal, by Hill's mean: bulk modulus 69.2 GPa, shear modulus 29.7 GPa, Young's modulus 77.9 GPa, Poisson's ratio 0.31."]}, "run_times": {"this_calculation": ["Our DFT code, PBE+D3 relaxation in a fixed cell for the elastic constants, 2 runs (3 atoms, 18×18×18 k-mesh, spin-polarised, 3 steps): 31 to 46 s each on 16 vCPUs (AMD EPYC).", "Our DFT code, PBE+D3 relaxation in a fixed cell for the elastic constants (3 atoms, 18×18×18 k-mesh, spin-polarised, 1 step): 13 s on 4 vCPUs (AMD EPYC).", "Together these used 21 vCPU-minutes."]}}